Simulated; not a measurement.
{"formula": "CsRb2CdH5", "space_group": "I4/mcm", "property": "point defect", "of": {"defect": "Cd on Rb's site"}, "method": {"name": "HSE06 supercell at one k-point, with the atoms held where r²SCAN left them after a search in PBEsol, and corrected for its size", "program": "VASP 6.6.1, with our DFT code for the band gap and the permittivities, and pydefect 0.10.1 for the correction"}, "notes": ["Charges from +1 to −1 were calculated, in a supercell of 72 atoms whose images lie 11.4 Å apart. There, at one mean-value k-point, away from Γ, VASP relaxed twelve defect structures with PBEsol, and then, with r²SCAN, the best at each charge that the defect held. A relaxation stops, often at its first step in the second functional, once it is predicted to gain under 4 meV more in the first or 8 meV in the second, and that gain is counted. One that runs out of steps may have up to 50 meV left. The size correction (after Kumagai and Oba) uses a static permittivity of 7.4 to 8.1 by axis.", "Only the nearest neighbours are listed, so longer bonds may be left out.", "The remaining notes are on the crystal's structure and ground state.", "The gap in r²SCAN is typically 20 to 30% too narrow, by our tests."], "caution": "Some of these results are doubtful; see the notes after them.", "values": {"host_band_gap_eV": 3.79, "stable_charges": [1, -1], "transition_levels": [{"charges": "+1/-1", "above_valence_band_eV": 2.38, "below_conduction_band_eV": 1.41}]}, "structure": {"cell": {"a": 8.079, "c": 12.334}, "sites": [["Cs", "4a", 0, 0, 0.25], ["Rb", "8h", 0.1804, 0.6804, 0], ["Cd", "4b", 0, 0.5, 0.25], ["H", "4c", 0, 0, 0], ["H", "16l", 0.1269, 0.6269, 0.3413]], "relaxed_in": "r²SCAN", "starting_structure": "a calculated one from the Alexandria database"}, "ground_state": {"method": "r²SCAN", "program": "our DFT code", "energy_above_hull_meV_per_atom": 0, "magnetic_order": "none"}, "notes_on_the_results": {"notes": ["VASP then ran HSE06 on three of the defect's structures and on the perfect cell, with the atoms held. Those are the states that were stable in r²SCAN or might become so, and the hybrid hasn't tested any other charge. The valence-band top is the perfect cell's highest level, moved by r²SCAN's step from its k-point to the true top, and the gap of 3.8 eV is HSE06's by our DFT code.", "As the Fermi level rises through the gap, the defect's charge goes from +1 to −1. (+1/−1) lies 2.38 eV above the valence-band top and 1.41 eV below the conduction-band bottom. It takes more than one electron at once (negative U), and there the charge 0 lies 0.47 eV higher.", "Counting from the valence-band top, the study from r²SCAN's energies, in the same gap, has (+1/−1) at 2.33 eV.", "At a charge of +1, it has 4 H at 1.78 to 2.04 Å, where Rb had 8 H at 2.95 to 3.19 Å (of which 4 H are now 4.12 to 4.20 Å away), and lies 1.1 Å off the site, and 2 H atoms have moved 1.1 to 1.2 Å towards the defect's site. At a charge of −1, it has 4 H at 2.87 to 3.11 Å, where Rb had 8 H at 2.95 to 3.19 Å (of which 4 H are now 3.55 to 3.62 Å away).", "HSE06 often makes so wide a gap too narrow, by a few tenths of an eV or, in the widest, by over 2 eV, so levels may lie further from one edge or both than is given, and one just inside the true gap may be missed."], "on_the_method": {"known_error": "This sort of defect wasn't checked systematically, but donors' levels deeper than 0.1 eV were 0.3 eV from measured ones on average, and anion vacancies' 0.5 eV."}}, "run_times": {"this_property": ["Our DFT code, r²SCAN single point (18 atoms, 3×3×3 k-mesh): 7 s on 4 vCPUs (Intel Xeon).", "Our DFT code, HSE06 single point with band energies (18 atoms, 16 k-points, bands at 1 k-point): 44 s on 16 vCPUs (Intel Xeon).", "Our DFT code, r²SCAN single point with band energies (18 atoms, 75 k-points, bands at 4 k-points): 11 s on 4 vCPUs (Intel Xeon).", "Our DFT code, r²SCAN DFPT Γ-point phonons, permittivity and Born charges with their ground state (18 atoms, 3×3×3 k-mesh, further k-points of its own for the field's response): 42 s on 16 vCPUs (Intel Xeon).", "pydefect, finite-size charge corrections, 13 runs: 2 s each on 4 vCPUs, summing to 26 s.", "Its runs, timed or not, include those on the perfect crystal, and the semilocal search for the defect's structures."]}}